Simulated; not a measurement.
{"film": "amorphous In–Ga oxide (In:Ga = 3:1)", "defect": "one added H", "method": "Plane-wave PAW DFT in VASP 6.6.1, with the potentials In_d, Ga_d_GW, Zn, O and H, at 450 eV, in a periodic amorphous cell of about 72 metal atoms, made self-consistent at the one k-point (¼, ¼, ¼). Each run begins with a rough one in PBEsol, which in a charged cell gives a BRMIX warning, as it starts from neutral atoms. Every run is a single point at a structure that r²SCAN relaxed in our DFT code, in a cell that a learned potential had quenched. A defect's structure is a minimum from a search about one site. It needn't be the lowest there, nor its charge the stable one. The cell has one defect for about 100 O, and a uniform background cancels any charge. Its O are matched to the perfect film's by the least movement, which also names any vacant site, and a distance from the defect is from the nearest of that site and its H. r²SCAN and LAK are meta-GGAs, and HSE06 is a screened hybrid. A shift is a core electron's binding energy, as XPS sees it, less its element's mean in the perfect cell. An initial-state shift has no hole, and is that of the depth of r²SCAN's 1s level, for the metals too. A shift with the hole comes from the cost in total energy of taking an electron from one atom's O 1s, In 3d, Ga 2p or Zn 2p shell and out of the cell, while the valence electrons relax, without spin, and the atoms and the other core electrons are held. That cost less the 1s level's depth is set against its mean over eight O, or two atoms of that metal, drawn at random from the perfect cell, and the difference is added to the initial-state shift. A defect's cell is aligned with the perfect one on the levels of the half of the atoms that lie furthest from the defect. The atoms described are any hydroxyl's O, the nearest metal to any H on metal and, where electrons are trapped, the nearby metal or pair of metals whose spheres gain most s electrons in r²SCAN. Beside an H, those must also match the metals that hold the electrons in our DFT code. If that leaves no O or no metal, the most changed one is added, which is that within 4 Å whose 1s level the defect moves most, up or down. In, Ga and Zn count as bonded to O within 2.65, 2.35 and 2.5 Å, and to H within 2.45, 2.2 and 2.25, and H to O within 1.3.", "film's_making": "The film is modelled by 8 cubic, periodic and stoichiometric cells of 180 atoms, with no surface and no hydrogen of their own. A learned potential cooled each from a melt, at 10 K/ps from 1,900 to 700 K, at no pressure. r²SCAN relaxed the cells to zero pressure, though a cube keeps a shear stress of about 1 GPa, and aged them: it put a vacancy (neutral, and +2) or a proton at each O, or a hydride beside each metal atom, relaxed, undid that and relaxed again, and kept any form that was over 0.04 eV lower with no O–O or metal–metal bond. A wider search can still find lower ones. A sputtered or ALD film isn't made so, and its structure may differ.", "known_errors": "An initial-state shift can have the wrong sign beside a defect: in our first 450 or so defects, r²SCAN's hole added 0.4 to 1.0 eV at a hydroxyl, and took 0.3 to 1.0 eV from a metal with trapped electrons, 0.2 ± 0.1 from a hydride's metal and 0.1 ± 0.2 from an O beside a vacancy. Beside a charged defect that was alone, with no free carriers, the shifts would be roughly 0.2 eV higher for each positive charge and lower for each negative one, which can be 100% of them, and that isn't added. The few drawn atoms leave the zero of the shifts with a hole unsure by about 0.04 eV, or 8% of a shift of 0.5 eV. In five defects' cells, a cutoff of 600 eV or four k-points moved r²SCAN's shifts by at most 0.01 eV, or 2% of their mean size. Between gases, such shifts were within about 5% of those of PySCF with all electrons, though each metal had only two or three gases. No larger cell was tried, and no second code has repeated a film.", "lab_check": "Against hydroxyls' measured O 1s shifts in eight crystalline hydroxides and oxyhydroxides, r²SCAN's were 14% (0.16 eV) off on average, mostly too small, which passes our bar of 25%. LAK's and HSE06's were 12% off. In amorphous InGaZnO₄, ZnGa₂O₄ and ZnAl₂O₄, seven separations of O 1s from a metal's line, less the same in that metal's own oxide, were 92% (0.23 eV) off in r²SCAN, which misses that bar, though the sources themselves scatter by 0.1 to 0.3 eV. The shifts of metal–metal bonds in GaSe and InSe had the right sign and were 33% too small, but are too few for a test. No shift at a vacancy or a hydride was checked.", "series": "XPS shifts: added H atoms in amorphous In–Ga oxide (In:Ga = 3:1)", "cell": {"name": "cell 3, site 130", "atoms_with_no_defect": "In54 Ga18 O108", "side_Å": 13.35, "film's_density_g/cm³": 6.51}, "charge": "−1", "hydrogen_is": "H on metal", "atoms_within_4_Å_of_the_defect_or_described_below,_by_their_numbers_in_this_cell,_xyz_in_Å": "H 180: 0.00 0.00 0.00; In 9: 0.20 1.82 0.24; In 51: 0.43 -1.32 1.44; O 141: -0.70 -2.23 -0.09; O 160: 1.21 0.54 2.11; O 130: -2.00 1.58 -0.49; O 150: 1.27 1.90 -1.62; Ga 65: -0.06 -2.13 -1.88; O 115: -0.92 -0.77 -2.71; In 33: -2.60 -0.27 -1.48; O 153: 2.63 -1.98 0.72; O 159: -0.67 2.66 2.08; O 116: 3.36 0.80 -0.01; O 135: 1.76 -2.15 -2.08; O 87: -1.34 -1.45 2.90; O 154: 1.77 3.08 1.13; Ga 62: 3.02 1.36 -1.72; O 89: -3.82 -0.23 0.39", "about_this_form": ["This form came from a search for H on metal, which usually isn't the lowest at this charge: in r²SCAN a hydroxyl beside a metal–metal bond is often lower."], "atoms": [{"line": "O 1s of atom 160", "is": "the most changed O within 4 Å", "neighbours_(and_how_many_O_each_metal_has)": "In at 2.10 Å (6 O), In at 2.13 Å (5 O), In at 2.20 Å (6 O), In at 2.48 Å (6 O)", "from_the_defect_Å": 2.49, "in_the_perfect_film": "In at 2.12 Å (5 O), In at 2.19 Å (6 O), In at 2.20 Å (6 O), In at 2.50 Å (6 O)", "moved_from_there_Å": 0.48, "initial-state_shift_in_r²SCAN_eV": -0.56, "of_which_the_change_from_the_perfect_film_eV": -0.75, "shift_with_the_hole_eV": {"r²SCAN": -0.65, "LAK": -0.68, "HSE06": -0.69}}, {"line": "In 3d of atom 9", "is": "the nearest metal to an H on metal", "neighbours": "O at 2.14, 2.20, 2.21, 2.33, 2.41 and 2.48 Å; H at 1.84 Å; nearest metal In at 3.33 Å", "from_the_defect_Å": 1.84, "in_the_perfect_film": "O at 2.11, 2.17, 2.18, 2.19, 2.21 and 2.32 Å; nearest metal In at 3.21 Å", "moved_from_there_Å": 0.12, "initial-state_shift_in_r²SCAN_eV": -0.08, "of_which_the_change_from_the_perfect_film_eV": 0.05, "shift_with_the_hole_eV": {"r²SCAN": -0.26, "LAK": -0.27, "HSE06": -0.29}}], "other_atoms_within_4_Å": {"columns": "the atom (and its neighbours), its distance from the defect in Å, its initial-state shift in r²SCAN, and the change in that from the perfect film, in eV", "rows": ["In 51 (5 O and 1 H, was 5 O) 2.00 0.08 -0.16", "O 141 (In2Ga) 2.34 0.08 -0.41", "O 130 (In4, was In3) 2.60 0.04 -0.11", "O 150 (In2Ga) 2.80 -0.67 -0.26", "Ga 65 (4 O) 2.84 -0.31 -0.07", "O 115 (In2Ga) 2.97 -0.30 0.05", "In 33 (5 O) 3.00 0.03 0.07", "O 153 (In3Ga) 3.37 0.12 -0.10", "O 159 (In3Ga) 3.45 0.06 -0.10", "O 116 (InGa2) 3.45 -0.37 -0.17", "O 135 (In2Ga) 3.47 -0.18 -0.11", "O 87 (In3Ga) 3.51 -0.02 -0.06", "O 154 (In4) 3.73 -0.28 -0.14", "Ga 62 (4 O) 3.73 -0.46 -0.07", "O 89 (In4) 3.85 0.00 -0.09"]}, "initial-state_shifts_in_r²SCAN_of_the_cell's_108_O": {"mean_change_from_the_perfect_film_of_the_12_within_4_Å_eV": -0.19, "greatest_eV": {"here": 0.73, "at_the_same_sites_in_the_perfect_film": 0.73}, "number_over_+0.8_eV": {"here": 0, "at_the_same_sites_in_the_perfect_film": 0}}, "rough_addition_to_the_shifts_beside_the_defect_if_it_were_alone,_with_no_background_or_free_carriers,_as_a_point_charge_in_the_film's_calculated_static_permittivity_eV": -0.17, "mean_seconds_for_one_hole_on_16_vCPUs,_with_the_last_two_starting_from_r²SCAN's_orbitals": {"the start in PBEsol": 196, "r²SCAN": 283, "LAK": 460, "HSE06": 1772}, "run_times": ["r²SCAN ground state, with core levels and field gradients, in VASP, 2 runs (180 to 181 atoms): 557 to 660 s each on 16 vCPUs (AMD EPYC, Intel Xeon).", "single points with a core hole in r²SCAN, then LAK, then HSE06, in VASP, 2 runs (181 atoms): 2,406 to 3,018 s each on 16 vCPUs (AMD EPYC, Intel Xeon).", "LAK ground state, with core levels and field gradients, in VASP (181 atoms): 803 s on 16 vCPUs (Intel Xeon).", "HSE06 ground state, with core levels and field gradients, in VASP (181 atoms): 3,388 s on 16 vCPUs (Intel Xeon)."]}